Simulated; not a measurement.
{"formula": "Sr2Rh4ZnSn3", "space_group": "P-4m2", "property": "Mössbauer parameters", "of": {"nucleus": "119Sn"}, "method": {"name": "r²SCAN", "program": "dft", "known_error": "In our tests its isomer shifts missed 27 measured ones by 0.12 mm/s on average, and its splittings were typically a quarter off, and too large for tin(II)."}, "notes": ["The parameters are for atoms at rest. Velocities are for the γ ray of 23.87 keV. The splitting has the sign of eQVzz, for the excited level's tabulated quadrupole moment Q of −132 mb (Stone, IAEA, INDC(NDS)-0833, 2021). A site's number counts its element's sites in the structure's order.", "The isomer shift is against CaSnO₃ or SnO₂, from the density at the nucleus by a straight line that is fitted to the measured shifts of 27 sites. How well it ranks similar crystals hasn't been tested.", "Spin–orbit coupling is left out, which can move the gradients at and beside Sn. In our tests it moved some heavy elements' by next to nothing, and Bi's in Bi₂Se₃ by over half."], "structure": {"cell": {"a": 4.475, "c": 10.68}, "sites": [["Sr", "2g", 0, 0.5, 0.2508], ["Rh", "1a", 0, 0, 0], ["Rh", "1b", 0.5, 0.5, 0], ["Rh", "2g", 0, 0.5, 0.6244], ["Zn", "1c", 0.5, 0.5, 0.5], ["Sn", "1d", 0, 0, 0.5], ["Sn", "2g", 0, 0.5, 0.8715]], "relaxed_in": "r²SCAN", "starting_structure": "a calculated one from the Alexandria database"}, "values": {"sites": {"Sn1": {"isomer_shift_mm_per_s": 1.78, "quadrupole_splitting_mm_per_s": 0.38, "Vzz_1e21_V_per_m2": -4.59, "asymmetry": 0, "Vzz_axis": "along c"}, "Sn2": {"isomer_shift_mm_per_s": 1.71, "quadrupole_splitting_mm_per_s": 0.58, "Vzz_1e21_V_per_m2": -6.97, "asymmetry": 0.06, "Vzz_axis": "along c (towards a neighbouring Rh)"}}, "mean_isomer_shift_mm_per_s": 1.73}, "ground_state": {"method": "r²SCAN", "program": "dft", "energy_above_hull_meV_per_atom": 20, "magnetic_order": "none"}, "notes_on_the_results": {"notes": ["By Löwdin's projections, Sn1's valence shell holds 1.36 s and 2.83 p electrons, of which the p orbital along the axis of Vzz holds 0.95 electrons, and the two across it 0.94 each on average; Sn2's valence shell holds 1.30 s and 2.75 p electrons, of which the p orbital along the axis of Vzz holds 0.95 electrons, and the two across it 0.90 each on average. These counts move charge from anions to cations, so they compare only between sites with like neighbours, and to about 0.03 electron. In our tests an imbalance of under 0.2 electron followed the gradient poorly. In a few test crystals an s electron was worth about +3.6 mm/s of shift, and a p electron −0.4."]}, "run_times": {"this_property": ["r²SCAN single point with electric field gradients (10 atoms, 1,960 k-points): 31 s on 16 vCPUs (AMD EPYC).", "r²SCAN single point with electric field gradients (10 atoms, 864 k-points): 57 s on 4 vCPUs (AMD EPYC).", "r²SCAN single point (10 atoms, 384 k-points): 48 s on 4 vCPUs (AMD EPYC).", "Together these used 15 vCPU-minutes."]}}